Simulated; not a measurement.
{"title": "Electromigration barriers: the Si adatom on Pd2Si(0001)", "crystal": {"formula": "Pd2Si", "structure": "Fe2P type", "space group": "P-62m (189)", "r²SCAN conventional cell's edges in Å, and its angles": [6.471, 6.471, 3.501, 90.0, 90.0, 120.0]}, "face": "An ideal cut, bare and relaxed, with no search for a reconstruction or segregation. It has Pd and Si outermost. Of this plane's 2 ideal cuts it's the lowest in r²SCAN, at the exact composition. Those cuts are all between whole layers. A face with only part of its top layer wasn't among them, and can be lower.", "method": "Plane-wave PAW DFT, in a periodic slab of 81 atoms, 8.7 Å thick, with its lowest layers held, about 15 Å of vacuum and a dipole correction, at the perfect crystal's lattice at 0 K, with no spin–orbit coupling or zero-point energy. The learned potential PET-MAD proposed the starting structures, and gives none of the values. Structures and vibrations are r²SCAN's, without spin, with 0.25 eV of Gaussian smearing and k-points about 0.19 Å⁻¹ apart. Energies are single points on an interpolated mesh that is twice as fine, extrapolated from 0.15 eV of smearing to none, each with a search for lower electronic and magnetic states at 0.32 Å⁻¹. PBEsol and RPBE take those structures, scaled to their own volumes of the crystal. The smooth cutoff's middle is 390 eV in r²SCAN and 360 eV in the others.", "lab_check": "This method missed its lab check. The main method differed from 11 measured barriers of a metal's own adatom, on faces of Al, Cu, Ir, Rh and W, by 22% on average (9 too high), and gave no value for 1 more. Our limit for passing is 20%. Vacancies, formation energies and compounds' faces are unchecked.", "our_tests": "In r²SCAN, on pure metals, larger slabs moved 47 defects' easiest barriers on average by 5% of their mean size (0.29 eV at most, and 8 by over 10%), their formation energies by 10% (0.22 eV, and 22), and 39 activation energies by 4% (0.28 eV, and 7). Denser k-points moved barriers and activation energies by under 1% on average, and δD's prefactor by up to twofold. Compounds' faces weren't tested so. A search can miss a lower form or route. ", "about": "As this defect travels it carries 1 Si atom with it. A migration barrier is the highest saddle of the lowest route found on which the defect advances without end, over the lowest form that has the same atoms, which needn't lie on that route. How much it carries depends on its number too, so the activation energy adds its formation energy, with atoms taken from or given to the bulk. That is an effective energy at 300 °C, with the chemical potentials that the bulk's single defects set at the exact composition. δD is its number per area in equilibrium, with its vibrations' entropy, times its diffusion coefficient and an atom's volume, on a terrace with no steps or thermal expansion. Neither δD nor the activation energy is given where it forms for under 0.15 eV in this slab, since a face with so cheap a defect wouldn't stay as it was cut. Rates are from classical harmonic transition-state theory, with the forms in equilibrium with each other, and are poor for barriers under about 0.15 eV. All methods use r²SCAN's vibrations of all the free atoms, in which any mode under 0.5 THz counts as that, but for a saddle's unstable one. Diffusion is that of a walk on the listed hops. A hop with no prefactor of its own takes that of r²SCAN's limiting one, and a form with no vibrations of its own takes the entropy of r²SCAN's lowest. The walk's count of parallel paths can be threefold off. The temperatures stand for a working chip, an accelerated test and the hottest step in making its wiring, at zero pressure. The current's force isn't calculated here. Lengths are in Å, volumes in Å³, charges in e and moments in μB. Directions have three indices. Bader charges are rough, and are left out where the program found their basins unstable.", "search": {"about": "The potential tried the extra atom's hops, alone and in exchange with a neighbour. The defect could have at most two further misplaced atoms or empty sites, within about 5 Å, and no deeper than 1.6 Å. It sought no saddle over 7 eV. r²SCAN screened the likely hops by single points, and refined the lowest routes by climbing-image elastic bands.", "on the potential": {"forms": 7, "elastic bands": 78}, "in r²SCAN": {"single points": 15, "relaxations": 2, "elastic bands": 2}}, "supercell": [[9.7071, -5.6044, 0.0], [9.7071, 5.6044, 0.0], [0.0, 0.0, 24.0]], "top layers of the clean face, in r²SCAN": {"Si": {"mean Bader charge": 0.86}, "Pd": {"mean Bader charge": -0.46}}, "forms, with energies over each method's lowest": [{"form": 1, "energy, eV": {"r²SCAN": 0.0, "PBEsol": 0.0, "RPBE": 0.0}, "in r²SCAN": {"parts": [{"part": "Si adatom", "height over the top": 1.35, "straight beneath": "Pd, 3.1 down", "neighbours": {"Si": "2 at 2.46", "Pd": "2 at 2.49, 1 at 2.61, 1 at 3.07"}, "Bader charge": 0.26}], "structure": {"elements, in order": "Si12Pd27Si16Pd27", "positions": [[0.0, 0.0, 6.5], [3.2357, 1.8681, 8.2506], [6.4714, 3.7363, 8.2506], [0.0, 0.0, 10.0012], [6.4714, 0.0, 6.5], [9.7071, 1.8681, 8.2506], [3.2357, -1.8681, 8.2506], [6.4714, 0.0, 10.0012], [12.9428, 0.0, 6.5], [6.4714, -3.7363, 8.2506], [9.7071, -1.8681, 8.2506], [12.9428, 0.0, 10.0012], [14.2162, -2.2057, 6.5], [10.9805, -3.3987, 6.5], [3.9245, 0.0, 6.5], [5.615, 1.4834, 8.2506], [12.0864, -1.4834, 8.2506], [1.7129, 0.0, 8.2506], [14.2162, -2.2057, 10.0012], [10.9805, -3.3987, 10.0012], [3.9245, 0.0, 10.0012], [10.9805, 3.3987, 6.5], [7.7448, 2.2057, 6.5], [10.3959, 0.0, 6.5], [12.0864, 1.4834, 8.2506], [8.8507, 4.121, 8.2506], [8.1843, 0.0, 8.2506], [10.9805, 3.3987, 10.0012], [7.7448, 2.2057, 10.0012], [10.3959, 0.0, 10.0012], [7.7448, -2.2057, 6.5], [14.2162, 2.2057, 6.5], [16.8673, 0.0, 6.5], [8.8507, -4.121, 8.2506], [5.615, -1.4834, 8.2506], [14.6557, 0.0, 8.2506], [7.7448, -2.2057, 10.0012], [14.2162, 2.2057, 10.0012], [16.8673, 0.0, 10.0012], [3.2228, 1.8724, 11.6627], [6.4699, 3.7321, 11.6744], [0.0183, 0.0316, 13.5892], [3.2149, 1.8837, 15.1622], [6.4464, 3.7414, 14.7843], [9.7044, 1.8647, 11.6743], [3.2357, -1.866, 11.6932], [6.468, -0.0074, 13.6092], [9.7245, 1.8487, 14.7872], [3.2387, -1.8397, 14.9368], [6.4735, -3.7354, 11.6927], [9.7173, -1.8772, 11.6625], [12.917, -0.0447, 13.6157], [6.4951, -3.7194, 14.9375], [9.7312, -1.8784, 15.1631], [1.2096, 2.094, 16.5776], [5.6069, 1.4702, 11.7689], [12.0958, -1.4667, 11.7297], [1.7082, 0.0118, 11.7531], [14.0788, -2.2602, 13.5342], [10.9857, -3.3884, 13.5064], [3.9063, 0.0636, 13.5495], [5.5939, 1.5591, 15.2367], [12.0849, -1.486, 15.4173], [1.6904, -0.0055, 15.3336], [12.0709, 1.4694, 11.7991], [8.8549, 4.1284, 11.7748], [8.1771, -0.014, 11.7686], [11.022, 3.4825, 13.5021], [7.7205, 2.1607, 13.4601], [10.4172, -0.1456, 13.5349], [12.0349, 1.5491, 15.1925], [8.7909, 4.0178, 15.1697], [8.2603, 0.0192, 15.2384], [8.8635, -4.1192, 11.7528], [5.6177, -1.4792, 11.8064], [14.6513, -0.0205, 11.799], [7.8103, -2.1897, 13.5501], [14.1997, 2.1763, 13.5171], [16.9195, 0.0789, 13.5018], [8.8577, -4.1438, 15.3343], [5.5835, -1.5385, 15.2117], [14.739, -0.0124, 15.1921]]}}}, {"form": 2, "energy, eV": {"r²SCAN": 0.96, "PBEsol": 0.98, "RPBE": 0.93}, "in r²SCAN": {"parts": [{"part": "Si adatom", "height over the top": 0.84, "straight beneath": "Pd, 2.6 down", "neighbours": {"Pd": "1 at 2.32, 1 at 2.42, 2 at 2.62", "Si": "1 at 2.50, 1 at 2.75"}}], "dumbbell": "Si and Si share Si's site, 2.75 Å apart.", "other atoms far off any site, with that distance": [["Si", 1.92]]}}], "hops, with energies likewise": [{"hop": 1, "from form": 2, "to form": 1, "moves": ["Si goes 1.78 Å, from off the sites to Si's site"], "saddle, eV": {"r²SCAN": 0.96, "PBEsol": 0.98, "RPBE": 0.93}, "note": "Its highest point is an end."}, {"hop": 2, "from form": 1, "to form": 2, "moves": ["Si goes 1.89 Å, from Si's site to off the sites"], "saddle, eV": {"r²SCAN": 1.03, "PBEsol": 1.02, "RPBE": 0.98}, "r²SCAN Vineyard prefactor from form 1, THz": 70.0}], "directions": {"in any direction": {"the hops in one period of r²SCAN's route, each in some orientation and sense": [2, 1, 2, 1], "limiting hop": {"r²SCAN": 2, "PBEsol": 2, "RPBE": 2}, "migration barrier, eV": {"r²SCAN": 1.03, "PBEsol": 1.02, "RPBE": 0.98, "spread": "0.06 eV, or 6% of their mean size"}, "activation energy, with its formation, eV": {"r²SCAN": 1.62, "PBEsol": 1.79, "RPBE": 1.6, "spread": "0.19 eV, or 11% of their mean size"}, "rates": {"r²SCAN unstable mode, i THz": 3.0, "r²SCAN Vineyard prefactor from form 1, in the fixed cell, THz": 70.0, "log10 of the passages over one such saddle each way, per second, over the number of defects in the lowest form": {"100 °C": {"r²SCAN": -0.1, "PBEsol": 0.0, "RPBE": 0.7, "spread": 0.8}, "300 °C": {"r²SCAN": 4.8, "PBEsol": 4.9, "RPBE": 5.3, "spread": 0.5}, "400 °C": {"r²SCAN": 6.1, "PBEsol": 6.2, "RPBE": 6.5, "spread": 0.4}}}, "log10 of the defect's own diffusion coefficient at 300 °C, in cm²/s": {"r²SCAN": -10.3, "PBEsol": -10.3, "RPBE": -9.9}, "log10 of δD, in cm³/s": {"100 °C": {"r²SCAN": -32.0, "PBEsol": -33.7, "RPBE": -31.8, "spread": 1.9}, "300 °C": {"r²SCAN": -24.1, "PBEsol": -25.1, "RPBE": -24.0, "spread": 1.1}, "400 °C": {"r²SCAN": -22.0, "PBEsol": -22.8, "RPBE": -21.9, "spread": 0.9}}, "limiting saddle, in r²SCAN": {"moving atoms": [{"element": "Si", "off the straight line": 0.05, "neighbours": {"Pd": "1 at 2.29, 1 at 2.39, 1 at 2.51, 1 at 2.99", "Si": "1 at 2.54, 1 at 2.77"}, "Bader charge": 0.55}], "structure": {"elements, in order": "Si12Pd27Si16Pd27", "positions": [[0.0, 0.0, 6.5], [3.2357, 1.8681, 8.2506], [6.4714, 3.7363, 8.2506], [0.0, 0.0, 10.0012], [6.4714, 0.0, 6.5], [9.7071, 1.8681, 8.2506], [3.2357, -1.8681, 8.2506], [6.4714, 0.0, 10.0012], [12.9428, 0.0, 6.5], [6.4714, -3.7363, 8.2506], [9.7071, -1.8681, 8.2506], [12.9428, 0.0, 10.0012], [14.2162, -2.2057, 6.5], [10.9805, -3.3987, 6.5], [3.9245, 0.0, 6.5], [5.615, 1.4834, 8.2506], [12.0864, -1.4834, 8.2506], [1.7129, 0.0, 8.2506], [14.2162, -2.2057, 10.0012], [10.9805, -3.3987, 10.0012], [3.9245, 0.0, 10.0012], [10.9805, 3.3987, 6.5], [7.7448, 2.2057, 6.5], [10.3959, 0.0, 6.5], [12.0864, 1.4834, 8.2506], [8.8507, 4.121, 8.2506], [8.1843, 0.0, 8.2506], [10.9805, 3.3987, 10.0012], [7.7448, 2.2057, 10.0012], [10.3959, 0.0, 10.0012], [7.7448, -2.2057, 6.5], [14.2162, 2.2057, 6.5], [16.8673, 0.0, 6.5], [8.8507, -4.121, 8.2506], [5.615, -1.4834, 8.2506], [14.6557, 0.0, 8.2506], [7.7448, -2.2057, 10.0012], [14.2162, 2.2057, 10.0012], [16.8673, 0.0, 10.0012], [3.2244, 1.8824, 11.7166], [6.4732, 3.7398, 11.6607], [-0.0105, 0.0273, 13.5715], [3.6717, 0.7988, 15.8677], [6.3471, 3.7194, 14.6441], [9.7135, 1.8623, 11.6845], [3.229, -1.8673, 11.6702], [6.496, -0.0183, 13.5659], [9.7163, 1.8734, 14.7913], [3.206, -1.7964, 15.0218], [6.4605, -3.7435, 11.705], [9.7284, -1.8781, 11.6609], [12.9206, -0.0686, 13.6371], [6.4614, -3.6819, 14.9684], [9.7375, -1.8568, 15.0758], [1.5256, 2.1071, 16.2347], [5.6071, 1.4939, 11.7605], [12.1052, -1.4673, 11.7381], [1.6962, 0.016, 11.7324], [13.9029, -2.4184, 13.6842], [11.0118, -3.412, 13.5206], [3.8937, 0.08, 13.4755], [5.7735, 1.4835, 15.2733], [11.9973, -1.3707, 15.4693], [1.5168, -0.1213, 15.4162], [12.09, 1.4673, 11.7993], [8.8534, 4.1338, 11.7675], [8.1845, -0.028, 11.7465], [11.0328, 3.4891, 13.4837], [7.7276, 2.1517, 13.4147], [10.4282, -0.1003, 13.4899], [12.0223, 1.5743, 15.1984], [8.724, 4.0034, 15.1346], [8.3003, 0.0192, 15.2299], [8.865, -4.1063, 11.7579], [5.6135, -1.4821, 11.7885], [14.6398, -0.0341, 11.8361], [7.7489, -2.1981, 13.5442], [14.1863, 2.2272, 13.546], [16.9109, 0.1188, 13.5097], [8.8829, -4.0786, 15.3132], [5.5482, -1.4456, 15.2536], [14.7271, -0.0105, 15.1694]]}}}}, "for reference, copper's adatom on (111), calculated alike": {"migration barrier, eV": {"r²SCAN": 0.05, "PBEsol": 0.05, "RPBE": 0.05}, "activation energy, with its formation, eV": {"r²SCAN": 0.94, "PBEsol": 0.99, "RPBE": 0.75}}, "doubts": ["Some of these results are doubtful; see the notes after them."], "notes_on_the_results": {"doubts": ["The crystal distorts easily: one vacancy or antisite can shift half of the bulk cell's atoms by about 0.08 Å or more, so its defects' energies and entropies may depend on the cell more than most crystals' do.", "The perfect crystal is close to unstable: its cell's softest vibration, of 0.4 THz, goes to 0.8i THz when its lengths grow by 1%. So its harmonic entropies and prefactors, and the numbers of defects and rates that rest on them, may be off tenfold or more."]}, "run_times": ["r²SCAN relaxation of the crystal, and its stresses in each functional, in the DFT code (9 atoms): 95 s on 16 vCPUs (AMD EPYC).", "r²SCAN relaxation of the clean face in the DFT code (27 atoms): 13 s on 16 vCPUs (AMD EPYC).", "r²SCAN relaxation, 3 runs (81 to 82 atoms): 34 to 180 s each on 16 vCPUs (Intel Xeon, Intel Xeon 6975P-C, Intel Xeon Platinum 8488C).", "r²SCAN single point, with a search for lower electronic states, in the DFT code (81 atoms): 473 s on 16 vCPUs (Intel Xeon).", "PBEsol single point, with a search for lower electronic states, in the DFT code (81 atoms): 104 s on 16 vCPUs (AMD EPYC).", "RPBE single point, with a search for lower electronic states, in the DFT code (81 atoms): 159 s on 16 vCPUs (Intel Xeon 6975P-C).", "r²SCAN vibrations in the DFT code (81 atoms): 1,467 s on 16 vCPUs (Intel Xeon).", "search for forms and paths on a learned potential (82 atoms): 470 s on 16 vCPUs (AMD EPYC).", "r²SCAN single points on proposed structures in the DFT code, 3 runs (82 atoms): 195 to 374 s each on 16 vCPUs (AMD EPYC, AMD EPYC 9R45, Intel Xeon).", "r²SCAN climbing-image elastic band in the DFT code, 2 runs (82 atoms): 615 to 730 s each on 16 vCPUs (Intel Xeon, Intel Xeon 6975P-C).", "r²SCAN single point, with a search for lower electronic states, in the DFT code, 3 runs (82 atoms): 19 to 20 s each on one H100.", "PBEsol single point, with a search for lower electronic states, in the DFT code, 3 runs (82 atoms): 17 to 23 s each on one H100.", "RPBE single point, with a search for lower electronic states, in the DFT code, 3 runs (82 atoms): 14 to 17 s each on one H100.", "r²SCAN vibrations, for some of the atoms, in the DFT code, 5 runs (82 atoms): 124 to 151 s each on one H100."]}